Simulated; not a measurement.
{"series": "Core levels of the products of the adsorption of B2H6 on hydroxylated amorphous oxides", "what_changes": "the oxide", "about": "These values are gathered from the members' own records, and the series may have further members that aren't given here. A pair of members is compared in the methods that have both. The methods disagree on it if two put it in opposite orders, each by more than any stated margin, and it's otherwise too close to tell if one is within that margin. Signs are counted likewise. A percentage is null where the mean size is within the margin. Agreement between methods doesn't show that they're right.", "quantities": [{"quantity": "B 1s binding energy from the clean face's vacuum level, in eV", "methods_and_checks": ["Plane-wave PAW DFT in VASP 6.6.1, as the difference of total energies with and without a core hole, corrected on a surface for the hole's periodic images. Each functional takes the same structure, which r²SCAN+rVV10 in our DFT code relaxed, mostly from a learned potential's proposal. Each element's binding energies are tied to one measured line, so the functionals' agreement on their size shows little, and it's their changes between members that test them. The runs have a frozen core, and on our test molecules r²SCAN's 2p shifts of Al, Si, P and S were on average 6 to 7% larger than all-electron PySCF's, by up to 0.6 eV, and some metals' were off by as large a share or more. A small shift whose initial- and final-state parts nearly cancel can be off by a larger one. A member with unlike atoms of an element gives the sort that its note names. Unless the quantity names an element, that atom can be of another element from one member to the next, as the one that binds comes first. Outside metals each face has its own zero, its vacuum level, so a change of binding energy between faces includes that of their potentials, and spectra wouldn't show it as it stands. Members can differ in their site and coverage, and their own records have the known errors."], "members": [{"member": "amorphous Al₂O₃ with 7.2 OH per nm²", "note": "1s of B in B2H6, bonded to 3 H, and to O of the surface; its sort is unchecked against measurements", "r²SCAN": 195.52, "HSE06": 195.39, "PBEsol": 195.65}, {"member": "amorphous InGaZnO₄ with 6.9 OH per nm²", "note": "1s of B in B2H5, bonded to 3 H and B, and to O of the surface; its sort is unchecked against measurements", "r²SCAN": 196.63, "HSE06": 196.61, "PBEsol": 196.64}], "agreement": {"margin": 0.1, "all methods": {"on_each_member's_sign": {"agree": 2, "disagree": 0}, "on_each_pair's_order": {"agree": 1, "disagree": 0}}, "HSE06 against r²SCAN": {"on_each_member's_sign": {"agree": 2, "disagree": 0}, "on_each_pair's_order": {"agree": 1, "disagree": 0}, "mean_difference": -0.075, "mean_absolute_difference_as_percent_of_the_mean_size": 0.0, "mean_absolute_difference_in_changes_between_members_as_percent_of_their_mean_size": 9.9}, "PBEsol against r²SCAN": {"on_each_member's_sign": {"agree": 2, "disagree": 0}, "on_each_pair's_order": {"agree": 1, "disagree": 0}, "mean_difference": 0.07, "mean_absolute_difference_as_percent_of_the_mean_size": 0.0, "mean_absolute_difference_in_changes_between_members_as_percent_of_their_mean_size": 10.8}}}, {"quantity": "shift from free B2H6's B bonded to 4 H and B, in eV", "methods_and_checks": ["Plane-wave PAW DFT in VASP 6.6.1, as the difference of total energies with and without a core hole, corrected on a surface for the hole's periodic images. Each functional takes the same structure, which r²SCAN+rVV10 in our DFT code relaxed, mostly from a learned potential's proposal. Each element's binding energies are tied to one measured line, so the functionals' agreement on their size shows little, and it's their changes between members that test them. The runs have a frozen core, and on our test molecules r²SCAN's 2p shifts of Al, Si, P and S were on average 6 to 7% larger than all-electron PySCF's, by up to 0.6 eV, and some metals' were off by as large a share or more. A small shift whose initial- and final-state parts nearly cancel can be off by a larger one. A member with unlike atoms of an element gives the sort that its note names. Unless the quantity names an element, that atom can be of another element from one member to the next, as the one that binds comes first. Outside metals each face has its own zero, its vacuum level, so a change of binding energy between faces includes that of their potentials, and spectra wouldn't show it as it stands. Members can differ in their site and coverage, and their own records have the known errors."], "members": [{"member": "amorphous Al₂O₃ with 7.2 OH per nm²", "note": "1s of B in B2H6, bonded to 3 H, and to O of the surface; counted from free B2H6's B bonded to 4 H and B; its sort is unchecked against measurements", "r²SCAN": -1.28, "HSE06": -1.26, "PBEsol": -1.36}, {"member": "amorphous InGaZnO₄ with 6.9 OH per nm²", "note": "1s of B in B2H5, bonded to 3 H and B, and to O of the surface; counted from free B2H6's B bonded to 4 H and B; its sort is unchecked against measurements", "r²SCAN": -0.17, "HSE06": -0.03, "PBEsol": -0.37}], "agreement": {"margin": 0.1, "all methods": {"on_each_member's_sign": {"agree": 1, "disagree": 0, "too_close_to_tell": 1}, "on_each_pair's_order": {"agree": 1, "disagree": 0}}, "HSE06 against r²SCAN": {"on_each_member's_sign": {"agree": 1, "disagree": 0, "too_close_to_tell": 1}, "on_each_pair's_order": {"agree": 1, "disagree": 0}, "mean_difference": 0.08, "mean_absolute_difference_as_percent_of_the_mean_size": 11.0, "mean_absolute_difference_in_changes_between_members_as_percent_of_their_mean_size": 10.8}, "PBEsol against r²SCAN": {"on_each_member's_sign": {"agree": 2, "disagree": 0}, "on_each_pair's_order": {"agree": 1, "disagree": 0}, "mean_difference": -0.14, "mean_absolute_difference_as_percent_of_the_mean_size": 19.3, "mean_absolute_difference_in_changes_between_members_as_percent_of_their_mean_size": 10.8}}}, {"quantity": "shift from the substrate's own line, of a surface atom that the species has changed, in eV", "methods_and_checks": ["Plane-wave PAW DFT in VASP 6.6.1, as the difference of total energies with and without a core hole, corrected on a surface for the hole's periodic images. Each functional takes the same structure, which r²SCAN+rVV10 in our DFT code relaxed, mostly from a learned potential's proposal. Each element's binding energies are tied to one measured line, so the functionals' agreement on their size shows little, and it's their changes between members that test them. The runs have a frozen core, and on our test molecules r²SCAN's 2p shifts of Al, Si, P and S were on average 6 to 7% larger than all-electron PySCF's, by up to 0.6 eV, and some metals' were off by as large a share or more. A small shift whose initial- and final-state parts nearly cancel can be off by a larger one. A member with unlike atoms of an element gives the sort that its note names. Unless the quantity names an element, that atom can be of another element from one member to the next, as the one that binds comes first. Outside metals each face has its own zero, its vacuum level, so a change of binding energy between faces includes that of their potentials, and spectra wouldn't show it as it stands. Members can differ in their site and coverage, and their own records have the known errors."], "members": [{"member": "amorphous Al₂O₃ with 7.2 OH per nm²", "note": "1s of surface O bonded to H and Al, and to B of the species; its sort is unchecked against measurements", "r²SCAN": 2.76, "HSE06": 2.76, "PBEsol": 2.71}, {"member": "amorphous InGaZnO₄ with 6.9 OH per nm²", "note": "1s of surface O bonded to Zn and Ga, and to B of the species; its sort is unchecked against measurements", "r²SCAN": 1.94, "HSE06": 1.93, "PBEsol": 1.9}], "agreement": {"margin": 0.1, "all methods": {"on_each_member's_sign": {"agree": 2, "disagree": 0}, "on_each_pair's_order": {"agree": 1, "disagree": 0}}, "HSE06 against r²SCAN": {"on_each_member's_sign": {"agree": 2, "disagree": 0}, "on_each_pair's_order": {"agree": 1, "disagree": 0}, "mean_difference": -0.005, "mean_absolute_difference_as_percent_of_the_mean_size": 0.2, "mean_absolute_difference_in_changes_between_members_as_percent_of_their_mean_size": 1.2}, "PBEsol against r²SCAN": {"on_each_member's_sign": {"agree": 2, "disagree": 0}, "on_each_pair's_order": {"agree": 1, "disagree": 0}, "mean_difference": -0.045, "mean_absolute_difference_as_percent_of_the_mean_size": 1.9, "mean_absolute_difference_in_changes_between_members_as_percent_of_their_mean_size": 1.2}}}]}